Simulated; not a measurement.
{"formula": "TiTa2Pd", "space_group": "P4mm", "property": "Bader charges", "method": {"name": "r²SCAN, with Bader's analysis of the density", "program": "our DFT code", "known_error": "In our tests on over 100 crystals, our DFT code's and VASP's mean charges of an element differed by 0.01 e in the median, and by about 0.3 e at most, in perchlorates, where our DFT code's match a calculation with all the electrons."}, "notes": ["Sites are numbered by element in the order of the structure's list, and are given only where an element's atoms differ by 0.05 e or more.", "A Bader charge is not an oxidation state: in a salt it's usually smaller, and in an alloy it also counts how the atoms share the space.", "Our own script averages the atoms' charges, and gives any maximum of the density on a bond between two like atoms of a non-metal or metalloid to those atoms.", "Electrons between the atoms, as in an electride, count as an atom's unless the density has a maximum there.", "The values leave out spin–orbit coupling."], "structure": {"cell": {"a": 3.242, "c": 6.405}, "sites": [["Ti", "1a", 0, 0, 0], ["Ta", "1a", 0, 0, 0.4965], ["Ta", "1b", 0.5, 0.5, 0.2462], ["Pd", "1b", 0.5, 0.5, 0.7522]], "relaxed_in": "r²SCAN", "starting_structure": "a calculated one from the Alexandria database"}, "values": {"mean_charges_e": {"Ti": 1.12, "Ta": 0.09, "Pd": -1.3}, "charges_of_unlike_sites_e": {"Ta1": 0.49, "Ta2": -0.31}, "mean_basin_volumes_Å3": {"Ti": 11.1, "Ta": 17.8, "Pd": 20.6}}, "ground_state": {"method": "r²SCAN", "program": "our DFT code", "energy_above_hull_meV_per_atom": 67, "magnetic_order": "none"}, "run_times": {"this_property": ["Our DFT code, r²SCAN single point with Bader charges (4 atoms, 3,150 k-points): 34 s on 4 vCPUs (AMD EPYC)."]}}